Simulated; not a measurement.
{"title": "On β-ZrF₄(100) with one added ZrF₄ unit, one Zr atom takes 2 OH in exchange for the surface's halide", "sort": "ligand exchange", "process": "A model of a step in thermal atomic layer etching. Materials and reagents are varied systematically, so this pair needn't be a known or workable etch.", "surface": "β-ZrF₄(100) with one added ZrF₄ unit. The reacting atom is the added Zr. As prepared it has 6 F as neighbours, of which 2 F are terminal. But the starting surface here is a rebuilt form that a search found, 0.06 eV below the prepared one in r²SCAN+rVV10, in which the Zr atom has 6 F as neighbours.", "notation": "Each energy is that of its equation's right side less the left, so it's negative where energy is released. What isn't in square brackets is a gas.", "series": [{"series": "On fluorides and fluorinated surfaces, a metal atom takes 2 OH in exchange for the surface's halide", "what_changes": "the surface", "here": "β-ZrF₄(100) with one added ZrF₄ unit"}, {"series": "On β-ZrF₄(100) with one added ZrF₄ unit, one Zr atom takes 2 of an anionic ligand in exchange for the surface's halide", "what_changes": "the ligand", "here": "OH"}, {"series": "On β-ZrF₄(100) with one added ZrF₄ unit, one Zr atom takes one OH after another", "what_changes": "their number", "here": 2}], "method": {"slab": "The slab was cut from the crystal, at r²SCAN+rVV10's lattice, as a stoichiometric and nonpolar one whose ending the learned potential PET-MAD chose. Both its sides were relaxed in r²SCAN+rVV10 before its lowest atoms were held. One formula unit was then put on top, in the lowest place that the potential found, as a model of a rough surface. A search with that potential then led to a lower form of its top, which DFT confirmed and relaxed. For this record DFT relaxed all but the 54 held atoms of the slab's 165 (Zr₃₃F₁₃₂), in a periodic cell of 12.59 by 12.59 Å at 75° (1.54 nm²) that is 35 Å high.", "dft": "Plane-wave PAW DFT in our DFT code, with a cutoff of 570 eV (around which the plane waves fade out), the Γ point alone, Gaussian smearing of 0.02 eV and a dipole correction. Each gas is one molecule in a box, at the same cutoff. Structures were converged on r²SCAN+rVV10's own forces, to 0.03 eV/Å unless a doubt says otherwise, by our optimiser, in which a learned potential only chooses the next point. Each energy is then a single point with a search for lower electronic states, magnetic ones included. The values in HSE06-D3(BJ), rev-vdW-DF2, RPBE and ωB97M-V are such single points on r²SCAN+rVV10's structures, and not those methods' own minima or saddles. RPBE has no dispersion term, so can put a state that dispersion binds, as it does a large adsorbed molecule, far too high.", "search": "Each changed surface was searched with the potential PET-MAD-S 1.6, learned from r²SCAN without spin, with D3(BJ) added, in 144 to 480 relaxations from random starts, short hot dynamics, ligands placed anew and hops of anions. Only forms in which every ligand is whole and bonded to the reacting atom, and no other metal atom has moved by over 1.6 Å, were counted. Those counts include a deeper search, from new starts and with more moves of anions, for the surface with 2 OH on its Zr atom and 2 F fewer and the surface without its Zr atom and 4 F. The vacancy was also searched without the limit on moves, which gained 0.1 eV at most. More starts were then made from these states' forms and their relatives' (with other ligands, or more or fewer, on this slab or a like one), and most were first relaxed and ranked with a second learned potential. Such a start led DFT to the given form of [the starting surface], [the surface with 1 OH on its Zr atom and 1 F fewer] and [the surface with 2 OH on its Zr atom and 2 F fewer]. This record's counts and times leave out that ranking, and the starts that weren't kept. Molecules' shapes and spins were searched with the learned potential OrbMol-v2. DFT relaxed the lowest one or few of each, and its own lowest is given. A lower form may exist.", "crystal": "The bulk crystal is ZrF₄ in the space group C2/c, relaxed in r²SCAN+rVV10, with a 3×3×4 mesh of k-points."}, "known_errors": ["This sort missed our check against the temperatures at which chlorosilanes and TiCl₄ begin to etch fluoride powders, which tests only an order. Over 17 cases, the energy of an atom's whole removal from one flat face in r²SCAN+rVV10 put 28 of 38 like pairs (74%) in the measured order, where the mark was 75% and chance gives 50%. Those cases rest on seven slabs, and no other ligand or sort of surface was tested.", "A search with twice the effort and another seed led DFT to a form of one of the changed surfaces over 0.1 eV lower in 11 of 46 repeated cases (by up to 1.33 eV). Those repeats were made without any deeper search. On halides, slabs with 1.5 to 2.1 times the atoms changed 12 cases' energies by 0.076 eV on average (2.1% of their mean size), and by at most 0.22. VASP, on the same structures and where it found the same total moments, changed 26 cases' energies by 0.035 eV on average (1.3% of their mean size), and by at most 0.18. A finer k-mesh changed 24 cases' energies by 0.007 eV on average (0.2% of their mean size), and by at most 0.08.", "With two or more ligands on the atom, one search alone can miss a far lower form. ", "Molecules and crystals passed our check of the changes between like cases, against measured or tabulated enthalpies, which include the vibrations that these energies lack. r²SCAN+rVV10's mean errors, with their shares of the enthalpies' mean size, were 0.17 eV (5%) for 19 sublimations of halides, 0.10 eV (9%) for 13 gaseous dimers and adducts, 0.31 eV (33%) for 9 gas reactions that each exchange two to four F for Cl (half of it from InF₃ alone) and 0.33 eV (35%) for 4 reactions that form gaseous acetylacetonates. In the first two groups its values mostly lie above the enthalpies. On r²SCAN+rVV10's structures the four shares were 4, 8, 50 and 52% in HSE06-D3(BJ); 11, 10, 39 and 46% in rev-vdW-DF2; 43, 42, 41 and 53% in RPBE; 4, 5, 35 and 24% in ωB97M-V.", "Energies are electronic ones, extrapolated to no smearing, with no zero-point, thermal or entropy terms and no spin–orbit coupling. They hold for this slab and coverage, and the slab's size wasn't varied for this case.", "These are differences between minima. No barrier was calculated, nor any decomposition of the ligands, and each gas is the one written molecule, though some would condense or form larger ones."], "values": [{"quantity": "energy to take up the last ligand from its acid", "definition": "[the surface with 1 OH on its Zr atom and 1 F fewer] + H₂O → [the surface with 2 OH on its Zr atom and 2 F fewer] + HF", "eV": {"r²SCAN+rVV10": 0.21, "HSE06-D3(BJ)": 0.15, "rev-vdW-DF2": 0.19, "RPBE": 0.28, "ωB97M-V": 0.18}, "agreement": "The 4 methods with dispersion agree on the sign, and span 0.06 eV, or 29% of r²SCAN+rVV10's value. RPBE, without dispersion, has the same sign as r²SCAN+rVV10."}, {"quantity": "energy for the atom to leave with its ligands", "definition": "[the surface with 2 OH on its Zr atom and 2 F fewer] → [the surface without its Zr atom and 4 F] + ZrF₂(OH)₂", "eV": {"r²SCAN+rVV10": 2.83, "HSE06-D3(BJ)": 2.24, "rev-vdW-DF2": 1.93, "RPBE": -0.34, "ωB97M-V": 2.82}, "agreement": "The 4 methods with dispersion agree on the sign, and span 0.90 eV, or 32% of r²SCAN+rVV10's value. RPBE, without dispersion, has the opposite sign to r²SCAN+rVV10."}, {"quantity": "energy for the atom to leave as its plain halide", "definition": "[the starting surface] → [the surface without its Zr atom and 4 F] + ZrF₄", "eV": {"r²SCAN+rVV10": 2.1, "HSE06-D3(BJ)": 1.54, "rev-vdW-DF2": 1.21, "RPBE": -0.87, "ωB97M-V": 2.12}, "agreement": "The 4 methods with dispersion agree on the sign, and span 0.91 eV, or 43% of r²SCAN+rVV10's value. RPBE, without dispersion, has the opposite sign to r²SCAN+rVV10."}, {"quantity": "energy of the whole removal from this site", "definition": "[the starting surface] + 2 H₂O → [the surface without its Zr atom and 4 F] + ZrF₂(OH)₂ + 2 HF", "eV": {"r²SCAN+rVV10": 3.19, "HSE06-D3(BJ)": 2.55, "rev-vdW-DF2": 2.26, "RPBE": 0.29, "ωB97M-V": 3.12}, "agreement": "The 4 methods with dispersion agree on the sign, and span 0.93 eV, or 29% of r²SCAN+rVV10's value. RPBE, without dispersion, has the same sign as r²SCAN+rVV10."}, {"quantity": "energy of the whole removal from the bulk crystal", "definition": "[one Zr atom's share of the bulk crystal] + 2 H₂O → ZrF₂(OH)₂ + 2 HF", "eV": {"r²SCAN+rVV10": 3.69, "HSE06-D3(BJ)": 3.3, "rev-vdW-DF2": 2.94, "RPBE": 1.54, "ωB97M-V": 3.62}, "agreement": "The 4 methods with dispersion agree on the sign, and span 0.75 eV, or 20% of r²SCAN+rVV10's value. RPBE, without dispersion, has the same sign as r²SCAN+rVV10."}], "notes": ["HSE06-D3(BJ), rev-vdW-DF2 and above all RPBE put the prepared surface below the rebuilt one, which shifts their values wherever only one side is rebuilt.", "With 1 OH, 1 of the surface's own F has gone to a new site, and that state's energy includes this, on which the methods can differ much.", "With 2 OH, 1 of the surface's own F has gone to a new site, and that state's energy includes this, on which the methods can differ much."], "states": {"about": "All of these are r²SCAN+rVV10's, unless a key names another method. An atom's number is its place in the cell, and a bonded neighbour is any atom within about 1.3 times the sum of the covalent radii. A slab's gap and edges are those of the whole thin slab at its k-points, surface states and underside included, so they aren't the material's own. Where a molecule has no bound empty level, its LUMO is a state of its box. The dipole is the whole cell's, and is positive where its positive end is on top. Numbers differ from state to state. Positions are those of the reacting atom, its ligands and their bonded neighbours, or of the atoms around a vacancy, with the vacuum along +z.", "each": [{"state": "the starting surface", "formula": "Zr₃₃F₁₃₂", "other_starts_relaxed_by_dft_lie_higher_by_eV": [0.06], "bonded_neighbours_Å": {"Zr161": "F164 1.88, F146 2.00, F165 2.04, F162 2.07, F141 2.07, F163 2.08"}, "bonds_that_tie_it_to_the_surface_Å": {"Zr161": [2.0, 2.04, 2.07, 2.07, 2.08]}, "bader_charges_e": {"Zr161": 2.88}, "gap_eV": {"r²SCAN+rVV10": 5.35, "HSE06-D3(BJ)": 6.89}, "band_edges_from_the_vacuum_eV": {"r²SCAN+rVV10": {"highest_filled": -10.2, "lowest_empty": -4.84}, "HSE06-D3(BJ)": {"highest_filled": -11.37, "lowest_empty": -4.48}}, "dipole_e_Å": 0.36, "positions_Å": "F141 9.02 8.54 17.37; F146 10.94 7.50 18.76; Zr161 9.47 8.69 19.39; F162 7.69 9.72 19.18; F163 10.50 10.39 18.79; F164 9.75 8.88 21.24; F165 8.31 7.00 19.41"}, {"state": "the surface with 1 OH on its Zr atom and 1 F fewer", "formula": "Zr₃₃HOF₁₃₁", "other_starts_relaxed_by_dft_lie_higher_by_eV": [0.13, 0.22, 0.25, 0.31], "bonded_neighbours_Å": {"Zr160": "F163 1.88, F162 1.98, F164 2.04, F141 2.11, F146 2.11, O165 2.16"}, "bonds_that_tie_it_to_the_surface_Å": {"Zr160": [1.98, 2.04, 2.11, 2.11]}, "ligands'_bonds_to_metal_atoms_Å": ["OH: O165–Zr26 2.17, O165–Zr160 2.16"], "rise_from_its_starting_place_Å": -0.01, "bader_charges_e": {"Zr160": 2.86, "O165": -1.28, "sum over the ligands": -0.65}, "gap_eV": {"r²SCAN+rVV10": 5.56, "HSE06-D3(BJ)": 7.01}, "dipole_e_Å": 0.46}, {"state": "the surface with 2 OH on its Zr atom and 2 F fewer", "formula": "Zr₃₃H₂O₂F₁₃₀", "other_starts_relaxed_by_dft_lie_higher_by_eV": [0.12, 0.2, 0.4, 0.46], "bonded_neighbours_Å": {"Zr160": "F163 1.89, F162 2.00, F146 2.11, F141 2.12, O166 2.07, O164 2.17"}, "bonds_that_tie_it_to_the_surface_Å": {"Zr160": [2.0, 2.11, 2.12]}, "ligands'_bonds_to_metal_atoms_Å": ["OH: O164–Zr26 2.17, O164–Zr160 2.17", "OH: O166–Zr30 2.21, O166–Zr160 2.07"], "rise_from_its_starting_place_Å": 0.01, "bader_charges_e": {"Zr160": 2.84, "O164": -1.28, "O166": -1.26, "sum over the ligands": -1.28}, "gap_eV": {"r²SCAN+rVV10": 5.3, "HSE06-D3(BJ)": 6.66}, "band_edges_from_the_vacuum_eV": {"r²SCAN+rVV10": {"highest_filled": -9.76, "lowest_empty": -4.46}, "HSE06-D3(BJ)": {"highest_filled": -10.75, "lowest_empty": -4.09}}, "dipole_e_Å": 0.68, "positions_Å": "Zr26 12.41 7.21 16.97; Zr30 7.39 5.90 17.77; F141 7.80 9.54 19.05; F146 8.93 7.73 17.47; Zr160 9.53 8.36 19.40; F162 10.30 10.10 18.79; F163 9.77 8.42 21.27; O164 11.32 7.28 18.85; H165 11.35 6.39 19.26; O166 8.24 6.75 19.62; H167 7.95 6.34 20.44"}, {"state": "H₂O", "formula": "H₂O", "bonded_neighbours_Å": {"H1": "O2 0.96"}, "bader_charges_e": {"H1": 0.57, "O2": -1.14}}, {"state": "HF", "formula": "HF", "bonded_neighbours_Å": {"H1": "F2 0.92"}, "bader_charges_e": {"H1": 0.72, "F2": -0.72}}, {"state": "the surface without its Zr atom and 4 F", "formula": "Zr₃₂F₁₂₈", "other_starts_relaxed_by_dft_lie_higher_by_eV": [0.28], "bonded_neighbours_Å": {"F141": "Zr21 1.88", "F160": "Zr23 1.87", "Zr21": "F141 1.88, F142 1.91, F114 2.12, F111 2.14, F127 2.17, F110 2.21, F128 2.25", "Zr30": "F147 1.87, F128 2.02, F117 2.04, F134 2.04, F139 2.05, F109 2.12", "Zr26": "F148 1.87, F118 2.07, F122 2.08, F120 2.08, F125 2.10, F126 2.15, F121 2.20", "Zr22": "8 F at 2.07 to 2.14"}, "gap_eV": {"r²SCAN+rVV10": 5.56, "HSE06-D3(BJ)": 7.06}, "dipole_e_Å": 0.02, "positions_Å": "Zr21 5.99 9.62 17.95; Zr22 8.85 8.41 15.14; Zr26 12.36 7.21 17.04; Zr30 7.30 5.73 17.91; F141 6.92 10.15 19.50; F160 11.33 11.30 18.92"}, {"state": "ZrF₂(OH)₂", "formula": "ZrH₂O₂F₂", "bonded_neighbours_Å": {"Zr1": "F3 1.91, F2 1.91, O6 1.92, O4 1.92"}, "bader_charges_e": {"Zr1": 2.72, "F2": -0.71, "F3": -0.71, "O4": -1.27, "O6": -1.27}, "homo_lumo_gap_eV": {"r²SCAN+rVV10": 7.4, "HSE06-D3(BJ)": 8.36}, "positions_Å": "Zr1 7.93 7.74 8.47; F2 6.47 6.51 8.67; F3 9.55 6.75 8.22; O4 8.07 8.80 10.06; H5 8.12 9.49 10.71; O6 7.62 8.83 6.92; H7 7.47 9.53 6.29"}, {"state": "ZrF₄", "formula": "ZrF₄", "bonded_neighbours_Å": {"Zr1": "F5 1.90, F3 1.90, F2 1.90, F4 1.90"}, "bader_charges_e": {"Zr1": 2.75, "F5": -0.69}}]}, "run_times": ["r²SCAN+rVV10 relaxation in our DFT code, with the learned potential PET-MAD choosing the steps, 16 runs (160 to 167 atoms): 61 to 327 s each on 16 vCPUs (AMD EPYC, AMD EPYC 9755, Intel Xeon, Intel Xeon 6975P-C).", "r²SCAN+rVV10 single point in our DFT code, with a search for lower electronic states, 16 runs (160 to 167 atoms): 142 to 573 s each on 16 vCPUs (AMD EPYC, AMD EPYC 9755, Intel Xeon, Intel Xeon 6975P-C, Intel Xeon Platinum 8259CL).", "search for low forms with the learned potential PET-MAD and D3(BJ), 7 runs (160 to 167 atoms): 2,560 to 4,687 s each on 16 vCPUs (AMD EPYC, Intel Xeon).", "search for low forms with the learned potential PET-MAD and D3(BJ) (165 atoms): 3,458 s on 32 vCPUs (AMD EPYC).", "rev-vdW-DF2 single point in our DFT code, with a search for lower electronic states, 5 runs (160 to 167 atoms): 96 to 273 s each on 16 vCPUs (AMD EPYC, AMD EPYC 9755).", "RPBE single point in our DFT code, with a search for lower electronic states, 5 runs (160 to 167 atoms): 77 to 158 s each on 16 vCPUs (AMD EPYC, AMD EPYC 9755).", "HSE06-D3(BJ) single point in our DFT code, with a search for lower electronic states, 3 runs (165 to 167 atoms): 23 to 25 s each on one H100.", "ωB97M-V single point in our DFT code, with a search for lower electronic states, 3 runs (165 to 167 atoms): 79 to 90 s each on one H100.", "search for a molecule's low forms with the learned potential OrbMol-v2, 4 runs (2 to 7 atoms): 8 to 23 s each on 8 vCPUs (AMD EPYC, Intel Xeon).", "r²SCAN+rVV10 relaxation of a molecule in our DFT code, with the learned potential OrbMol-v2 choosing the steps, 4 runs (2 to 7 atoms): 12 to 54 s each on 16 vCPUs (AMD EPYC, Intel Xeon).", "r²SCAN+rVV10 single point of a molecule in our DFT code, with a search for lower electronic states, 4 runs (2 to 7 atoms): 32 to 66 s each on 8 vCPUs (AMD EPYC).", "rev-vdW-DF2 single point of a molecule in our DFT code, with a search for lower electronic states, 4 runs (2 to 7 atoms): 18 to 66 s each on 8 vCPUs (AMD EPYC, Intel Xeon).", "RPBE single point of a molecule in our DFT code, with a search for lower electronic states, 4 runs (2 to 7 atoms): 9 to 25 s each on 8 vCPUs (AMD EPYC, AMD EPYC 9755).", "HSE06-D3(BJ) single point of a molecule in our DFT code, with a search for lower electronic states, 2 runs (2 to 3 atoms): 19 to 20 s each on 8 vCPUs (AMD EPYC).", "ωB97M-V single point of a molecule in our DFT code, with a search for lower electronic states, 2 runs (2 to 3 atoms): 66 s each on 8 vCPUs (AMD EPYC).", "HSE06-D3(BJ) single point in our DFT code, with a search for lower electronic states, 2 runs (160 atoms): 21 to 22 s each on one H200.", "ωB97M-V single point in our DFT code, with a search for lower electronic states, 2 runs (160 atoms): 59 to 61 s each on one H200.", "HSE06-D3(BJ) single point of a molecule in our DFT code, with a search for lower electronic states (7 atoms): 37 s on 16 vCPUs (AMD EPYC 9755).", "ωB97M-V single point of a molecule in our DFT code, with a search for lower electronic states (7 atoms): 224 s on 16 vCPUs (AMD EPYC 9755).", "HSE06-D3(BJ) single point of a molecule in our DFT code, with a search for lower electronic states (5 atoms): 12 s on one H200.", "ωB97M-V single point of a molecule in our DFT code, with a search for lower electronic states (5 atoms): 14 s on one H200.", "r²SCAN+rVV10 single point of the bulk crystal in our DFT code, with a search for lower electronic states (30 atoms): 18 s on 16 vCPUs (AMD EPYC).", "rev-vdW-DF2 single point of the bulk crystal in our DFT code, with a search for lower electronic states (30 atoms): 11 s on 16 vCPUs (AMD EPYC).", "RPBE single point of the bulk crystal in our DFT code, with a search for lower electronic states (30 atoms): 10 s on 16 vCPUs (AMD EPYC).", "HSE06-D3(BJ) single point of the bulk crystal in our DFT code, with a search for lower electronic states (30 atoms): 23 s on one H200.", "ωB97M-V single point of the bulk crystal in our DFT code, with a search for lower electronic states (30 atoms): 36 s on one H200."]}